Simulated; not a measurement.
{"formula": "Sc2MnPt3Si4", "space_group": "P-4m2", "property": "relaxed structure and formation energy", "method": {"name": "r²SCAN", "program": "dft", "known_error": "On magnetic metals in our tests, it missed measured formation enthalpies by 0.08 eV per atom and volumes by 2% on average. Its competing phases and elements may have used any of our builds. Put on one zero, their energies agreed within 0.13 meV per atom in nine of ten, but about one magnetic run in fifty ended in another state."}, "notes": ["A learned potential took the relaxation's first steps, and DFT finished it. No distortion of lower symmetry was looked for, except any that an order of spins or orbitals brings, so the crystal may be unstable against one.", "The values with spin–orbit coupling rest on a further run, with no atom moved and the spins started along c. All the others leave it out.", "The hull is built from a list of measured and predicted phases of these elements, in the same method. Most of those were relaxed by a learned potential and then loosely by DFT, which in a few left the potential's cell as it was.", "In our tests the cohesive energies of 22 transition metals missed by 0.4 eV per atom on average, and a compound carries its elements' errors in proportion.", "The states at the Fermi level are averaged over about 0.1 eV.", "A label such as Pt1 counts that element's sites, in the structure's order.", "The formation energy is relative to hcp Sc (ferromagnetic in r²SCAN, unlike the real metal; the moments lower that metal by about 40 meV per Sc atom), antiferromagnetic δ-Mn (lower in r²SCAN than its usual form), fcc Pt and diamond Si.", "Our list of phases has no other structure of this formula, so none was compared.", "r²SCAN can give a metal moments that are too large, or that the real one lacks, and can choose the wrong order."], "caution": "Some of these results are doubtful; see the notes after them.", "structure": {"cell": {"a": 3.867, "c": 10.719}, "sites": [["Sc", "2g", 0, 0.5, 0.234], ["Mn", "1a", 0, 0, 0], ["Pt", "1b", 0.5, 0.5, 0], ["Pt", "2g", 0, 0.5, 0.6363], ["Si", "1c", 0.5, 0.5, 0.5], ["Si", "1d", 0, 0, 0.5], ["Si", "2g", 0, 0.5, 0.856]], "relaxed_in": "r²SCAN", "before_relaxation": {"source": "a calculated one from the Alexandria database", "space_group": "P-4m2", "cell": {"a": 3.888, "c": 10.638}, "sites": [["Sc", "2g", 0, 0.5, 0.2312], ["Mn", "1a", 0, 0, 0], ["Pt", "1b", 0.5, 0.5, 0], ["Pt", "2g", 0, 0.5, 0.6384], ["Si", "1c", 0.5, 0.5, 0.5], ["Si", "1d", 0, 0, 0.5], ["Si", "2g", 0, 0.5, 0.8612]]}}, "values": {"formation_energy_eV_per_atom": -0.96, "energy_above_hull_meV_per_atom": 19, "cohesive_energy_eV_per_atom": 5.66, "band_gap_eV": 0.0, "states_at_fermi_level_per_eV_per_atom": 0.34, "unenhanced_sommerfeld_coefficient_mJ_per_K2_per_mol_of_atoms": 0.8, "density_g_per_cm3": 8.73, "volume_Å3_per_atom": 16.03, "magnetic_order": "antiferromagnetic", "kind_of_order_is_decided_in_this_method": true, "net_moment_μB_per_formula_unit": 0.0, "formation_energy_with_spin_orbit_eV_per_atom": -0.956, "band_gap_with_spin_orbit_eV": 0.0, "states_at_fermi_level_with_spin_orbit_per_eV_per_atom": 0.34, "dimensions_of_bonding": 3, "is_polar": false, "nearest_neighbours_Å": {"Pt–Si": 2.35, "Mn–Si": 2.47, "Sc–Si": 2.9}, "neighbours": {"Sc": "8 Si (4 at 2.90 and 4 at 3.44 Å), 6 Pt (4 at 3.07 and 2 at 3.17 Å) and 2 Mn at 3.17 Å", "Mn": "4 Si at 2.47 Å, 4 Pt at 2.73 Å and 4 Sc at 3.17 Å [cuboctahedron]", "Pt1": "4 Si at 2.47 Å, 4 Mn at 2.73 Å and 4 Sc at 3.17 Å [distorted cuboctahedron]", "Pt2": "5 Si (1 at 2.35 and 4 at 2.42 Å) and 4 Sc at 3.07 Å", "Si1 and Si2": "4 Pt at 2.42 Å, 4 Si at 2.73 Å and 4 Sc at 3.44 Å", "Si3": "3 Pt (1 at 2.35 and 2 at 2.47 Å), 2 Mn at 2.47 Å and 4 Sc at 2.90 Å"}, "shortest_distances_of_other_pairs_Å": {"Sc–Sc": 3.87, "Mn–Mn": 3.87, "Pt–Pt": 3.87}, "lowest_mixture_of_other_formulas": [{"formula": "Sc5Pt9Si7", "space_group": "P-6", "share_of_atoms": 0.525, "formation_energy_eV_per_atom": -1.187, "structure_is_from": "the Materials Project"}, {"formula": "ScPtSi", "space_group": "Pnma", "share_of_atoms": 0.225, "formation_energy_eV_per_atom": -1.272, "structure_is_from": "the Materials Project"}, {"formula": "Mn4Si7", "space_group": "C2/m", "share_of_atoms": 0.183, "formation_energy_eV_per_atom": -0.258, "structure_is_from": "our own calculations"}, {"formula": "MnSi", "space_group": "P2_13", "share_of_atoms": 0.067, "formation_energy_eV_per_atom": -0.332, "structure_is_from": "the Materials Project"}], "energy_above_that_mixture_meV_per_atom": 19}, "notes_on_the_results": {"notes": ["In its magnetic order, a distortion shifts atoms by up to 0.01 Å, which is averaged out in the structure that is given."]}, "run_times": {"relaxation_and_ground_state": ["The learned potential PET-OMat, first guess at the structure, which DFT may not use (10 atoms): 7 s on 4 vCPUs (Intel Xeon).", "r²SCAN single point, 4 runs (10 atoms, spin-polarised): from 17 s (72 k-points) to 35 s (300 k-points, light settings) on 4 vCPUs (Intel Xeon), summing to 2.0 min.", "r²SCAN single point, 8 runs (spin-polarised): from 9 s (10 atoms, 588 k-points) to 62 s (20 atoms, 320 k-points) on 16 vCPUs, summing to 3.2 min.", "r²SCAN relaxation, 3 runs (spin-polarised): from 12 s (10 atoms, 256 k-points, 6 steps) to 56 s (20 atoms, 120 k-points, 5 steps) on 16 vCPUs, summing to 1.8 min.", "r²SCAN single point with band energies (20 atoms, 320 k-points, bands at 152 k-points, spin-polarised): 4.6 min on 16 vCPUs (Intel Xeon).", "r²SCAN single point with density of states (20 atoms, 60 k-points, 480-point k-mesh for the density of states, spin-polarised): 51 s on 16 vCPUs (Intel Xeon).", "r²SCAN+SOC single point with density of states (20 atoms, 60 k-points, 480-point k-mesh for the density of states): 59 s on 16 vCPUs (AMD EPYC).", "Together these used 3.2 vCPU-hours."]}}